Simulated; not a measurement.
{"formula": "KCuZrF7", "space_group": "Cmcm", "property": "orbital make-up of the electronic states", "method": {"name": "r²SCAN+U (U = 3 eV on Cu), with Löwdin's projections of the states", "program": "our DFT code", "known_error": "In our tests on eleven compounds of Cr to Ni, VASP's U, which acts on other orbitals than our DFT code's, gave the d states 1 to 9 points more of the valence edge, in one made the lowest empty state another band's, and moved the d states' centre up by up to 0.4 eV and the anion's p down by up to 0.6 in the five where those were compared, while another choice of orbitals often changes a share by 10 to 60% of itself."}, "notes": ["Our DFT code projects the states on free atoms' orbitals, made orthogonal by Löwdin's method, and our own script averages over energy, so counts and shares are approximate.", "A shell's centre is the mean energy of the middle 80% of its filled states, over all its element's atoms, and its marks are the means around their 10% and 90% points. Its count includes its share of the bonds, so a formally empty shell has one too.", "What a shell has below the lowest energy that is counted, as in the 2s bands of N, O and F, is left out, so its count can be short.", "Energies are from the valence-band top, and states are counted down to −12 eV, or −17 for K 3p. A shell may have gaps between its marks, so its centre is a mean and needn't be a level. Weight in a distant band can pull a mark far out, and the centre too.", "The U lowers the filled states of the shell that it acts on and raises the empty ones, so these figures depend on its size.", "The shares of the highest filled and the lowest empty state are means over any states that are degenerate with them. Those within 0.3 eV can differ, since a flatter band nearby can outweigh that state.", "The rest of the states lies in shells that aren't named, such as most elements' outer s, or in no orbital, as between the atoms. Most metals' empty p shells aren't projected on, so their neighbours' counts and shares take in part of that weight.", "The remaining notes are on the crystal's structure and ground state.", "In our tests on five chlorides and bromides, the gap in r²SCAN with a U was up to 1.5 eV too narrow. We have tested no fluoride, whose gap may be several eV too narrow.", "r²SCAN+U can choose the wrong magnetic order, or give one to a crystal that really has none."], "caution": "The crystal's structure or ground state is in some doubt; see the notes after the results.", "values": {"filled_shells": {"K 3p": {"electrons_per_atom": 6.0, "centre_eV": -10.1, "lower_mark_eV": -10.2, "upper_mark_eV": -10.1}, "Cu 3d": {"electrons_per_atom": 9.1, "centre_eV": -2.42, "lower_mark_eV": -4.8, "upper_mark_eV": -0.5}, "Zr 4d": {"electrons_per_atom": 1.5, "centre_eV": -3.82, "lower_mark_eV": -4.8, "upper_mark_eV": -2.1}, "F 2p": {"electrons_per_atom": 5.6, "centre_eV": -2.62, "lower_mark_eV": -4.4, "upper_mark_eV": -1.2}}, "shares_within_0.3_eV_of_the_valence_band_top_percent": {"Cu 3d": 59, "F 2p": 37, "Zr 4d": 1, "the rest": 3}, "shares_within_0.3_eV_of_the_conduction_band_bottom_percent": {"Cu 3d": 79, "F 2p": 17, "Zr 4d": 1, "the rest": 4}, "shares_of_the_highest_filled_state_percent": {"Cu 3d": 56, "F 2p": 40, "Zr 4d": 1, "the rest": 3}, "shares_of_the_lowest_empty_state_percent": {"Cu 3d": 80, "F 2p": 15, "Zr 4d": 1, "the rest": 4}}, "structure": {"cell": {"a": 8.272, "b": 12.761, "c": 10.089}, "sites": [["K", "8g", 0.2378, 0.0995, 0.25], ["Cu", "8f", 0, 0.1346, 0.5709], ["Zr", "8f", 0, 0.3658, 0.069], ["F", "4a", 0, 0, 0], ["F", "4c", 0, 0.9212, 0.25], ["F", "8f", 0, 0.2058, 0.1116], ["F", "8f", 0, 0.2776, 0.6147], ["F", "8f", 0, 0.4744, 0.6133], ["F", "8g", 0.1415, 0.365, 0.25], ["F", "16h", 0.2333, 0.373, 0.0136]], "relaxed_in": "r²SCAN+U (U = 3 eV on Cu)", "starting_structure": "a measured one from the Crystallography Open Database"}, "ground_state": {"method": "r²SCAN+U", "program": "our DFT code", "energy_above_hull_meV_per_atom": 4, "magnetic_order": "antiferromagnetic"}, "notes_on_the_results": {"notes": ["The highest energy at which K 3p holds most of the states is −10.04 eV, and the next band begins 4.00 eV above that.", "The remaining notes are on the crystal's structure and ground state.", "The electrons with a U may settle in several states, and this is the lowest that a search found in this cell."]}, "run_times": {"this_property": ["Our DFT code, r²SCAN+U single point with density of states (40 atoms, 48 k-points, 384-point k-mesh for the density of states, spin-polarised): 6.6 min on 16 vCPUs (AMD EPYC)."]}}